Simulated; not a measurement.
{"formula": "Sc(TeO3)F", "space_group": "Pnna", "property": "phonon spectrum", "method": {"name": "harmonic phonons by finite displacements in r²SCAN", "program": "The DFT code for the forces and phonopy 4.13 for the interpolation, with our own scripts for the force constants and sums", "known_error": "In our tests of r²SCAN on insulators without moments, the highest optical frequency at Γ, without any longitudinal shift, was typically 1.3% from the measured one (91 crystals) and the entropy at 298 K 1.2% (62), with nine in ten within about 6 and 4%, but one soft polar mode was 30% too low."}, "notes": ["The force constants are from frozen waves at 8 distinct wavevectors, on a superlattice that is at least 11 Å across.", "The LO–TO splitting is from Born charges and ε∞ found by perturbation theory with r²SCAN.", "The optical frequencies at Γ are without the shift of the longitudinal modes.", "The sums over the modes are given whether or not the crystal survives to each temperature, and leave out anharmonicity and thermal expansion.", "An instability between the calculated wavevectors could be missed, as could a weak one to a uniform strain.", "The Debye temperature is that of a Debye spectrum with the same mean frequency, and can lie far from the usual one, which rests on the sound waves.", "The dispersion's lines are in the reciprocal axes of the conventional cell, and run from Γ up to the wave that doubles the primitive cell. A point with * is interpolated, which is least sure for the lowest branches, and can make a real mode imaginary. At ζ = 0 the longitudinal modes have their shift for that direction. Only the lowest and the highest modes are listed, and … stands for the rest.", "Wavevectors q are in the reciprocal axes of the conventional cell.", "The values leave out spin–orbit coupling.", "The remaining notes are on the crystal's structure and ground state.", "The gap in r²SCAN is typically 20 to 30% too narrow, by our tests."], "caution": "Some of these results are doubtful; see the notes after them.", "structure": {"cell": {"a": 5.796, "b": 22.125, "c": 5.538}, "sites": [["Sc", "4c", 0.25, 0, 0.1776], ["Sc", "4d", 0.072, 0.25, 0.25], ["Te", "8e", 0.2067, 0.6076, 0.8046], ["O", "8e", 0.0455, 0.1606, 0.3508], ["O", "8e", 0.0561, 0.5505, 0.5948], ["O", "8e", 0.1367, 0.5608, 0.0749], ["F", "8e", 0.1849, 0.7315, 0.5019]], "relaxed_in": "r²SCAN", "starting_structure": "a measured one from the Crystallography Open Database"}, "values": {"has_imaginary_modes": null, "highest_frequency_cm-1": 851, "optical_frequencies_at_gamma_cm-1": [17, 32, 38, 49, 53, 58, 60, 71, 86, 88, 89, 99, 99, 100, 105, 105, 105, 107, 108, 108, 127, 127, 128, 129, 132, 135, 138, 139, 141, 145, 152, 154, 155, 157, 166, 166, 172, 174, 174, 174, 179, 183, 185, 193, 195, 195, 197, 199, 211, 219, 221, 228, 229, 231, 234, 237, 245, 246, 248, 251, 255, 255, 259, 268, 271, 273, 274, 275, 283, 285, 285, 290, 290, 299, 310, 321, 321, 324, 331, 332, 335, 349, 357, 359, 359, 361, 368, 371, 380, 384, 386, 386, 386, 388, 390, 403, 409, 413, 413, 422, 424, 424, 435, 444, 446, 449, 449, 450, 451, 459, 477, 483, 489, 489, 494, 533, 541, 578, 593, 603, 606, 627, 653, 653, 654, 655, 660, 663, 697, 714, 755, 756, 766, 774, 780, 797, 799, 809, 822, 822, 829], "highest_longitudinal_frequency_at_gamma_cm-1": 839, "frequencies_at_zone_boundary_cm-1": {"q = (0, 1/2, 0)": [13, 13, 24, 24, 36, 36, 40, 40, 67, 67, 70, 70, 88, 88, 99, 99, 104, 104, 106, 106, 107, 107, 125, 125, 125, 125, 131, 131, 138, 138, 142, 142, 148, 148, 156, 156, 161, 161, 169, 169, 175, 175, 178, 178, 181, 181, 193, 193, 199, 199, 204, 204, 220, 220, 229, 229, 234, 234, 240, 240, 245, 245, 254, 254, 263, 263, 264, 264, 274, 274, 284, 284, 284, 284, 293, 293, 309, 309, 321, 321, 325, 325, 341, 341, 348, 348, 358, 358, 371, 371, 384, 384, 384, 384, 386, 386, 396, 396, 408, 408, 418, 418, 424, 424, 435, 435, 445, 445, 449, 449, 450, 450, 480, 480, 489, 489, 493, 493, 537, 537, 588, 588, 606, 606, 643, 643, 653, 653, 660, 660, 706, 706, 756, 756, 766, 766, 777, 777, 798, 798, 822, 822, 829, 829], "q = (0, 1/2, 1/2)": [58, 58, 79, 79, 85, 85, 86, 86, 87, 87, 92, 92, 93, 93, 98, 98, 112, 112, 116, 116, 119, 119, 120, 120, 128, 128, 129, 129, 131, 131, 142, 142, 148, 148, 162, 162, 176, 176, 177, 177, 186, 186, 189, 189, 192, 192, 210, 210, 215, 215, 219, 219, 229, 229, 234, 234, 246, 246, 256, 256, 257, 257, 265, 265, 270, 270, 278, 278, 284, 284, 286, 286, 290, 290, 298, 298, 299, 299, 304, 304, 306, 306, 315, 315, 334, 334, 335, 335, 346, 346, 359, 359, 363, 363, 371, 371, 387, 387, 390, 390, 410, 410, 416, 416, 428, 428, 448, 448, 449, 449, 478, 478, 479, 479, 497, 497, 529, 529, 532, 532, 572, 572, 624, 624, 636, 636, 671, 671, 677, 677, 706, 706, 729, 729, 735, 735, 778, 778, 785, 785, 797, 797, 851, 851], "q = (0, 0, 1/2)": [58, 58, 79, 79, 83, 83, 86, 86, 87, 87, 92, 92, 94, 94, 100, 100, 113, 113, 114, 114, 118, 118, 120, 120, 127, 127, 129, 129, 133, 133, 142, 142, 147, 147, 162, 162, 174, 174, 180, 180, 186, 186, 190, 190, 193, 193, 205, 205, 214, 214, 224, 224, 229, 229, 232, 232, 248, 248, 250, 250, 263, 263, 264, 264, 268, 268, 279, 279, 284, 284, 285, 285, 290, 290, 298, 298, 298, 298, 302, 302, 309, 309, 316, 316, 334, 334, 335, 335, 346, 346, 359, 359, 366, 366, 369, 369, 387, 387, 390, 390, 411, 411, 415, 415, 429, 429, 448, 448, 448, 448, 478, 478, 479, 479, 497, 497, 530, 530, 531, 531, 574, 574, 618, 618, 644, 644, 671, 671, 672, 672, 713, 713, 722, 722, 738, 738, 778, 778, 785, 785, 797, 797, 851, 851], "q = (1/2, 0, 0)": [65, 65, 70, 70, 76, 76, 81, 81, 85, 85, 89, 89, 92, 92, 98, 98, 102, 102, 105, 105, 107, 107, 115, 115, 125, 125, 129, 129, 135, 135, 141, 141, 146, 146, 150, 150, 170, 170, 181, 181, 183, 183, 184, 184, 191, 191, 195, 195, 201, 201, 210, 210, 211, 211, 238, 238, 243, 243, 256, 256, 258, 258, 262, 262, 266, 266, 272, 272, 293, 293, 297, 297, 299, 299, 302, 302, 303, 303, 308, 308, 310, 310, 326, 326, 326, 326, 331, 331, 342, 342, 354, 354, 357, 357, 365, 365, 394, 394, 403, 403, 403, 403, 414, 414, 448, 448, 449, 449, 459, 459, 473, 473, 489, 489, 502, 502, 525, 525, 547, 547, 582, 582, 609, 609, 648, 648, 660, 660, 660, 660, 692, 692, 721, 721, 746, 746, 782, 782, 790, 790, 807, 807, 808, 808], "q = (1/2, 1/2, 0)": [67, 67, 67, 67, 80, 80, 80, 80, 86, 86, 86, 86, 95, 95, 95, 95, 104, 104, 104, 104, 112, 112, 112, 112, 126, 126, 126, 126, 138, 138, 138, 138, 148, 148, 148, 148, 177, 177, 177, 177, 183, 183, 183, 183, 192, 192, 192, 192, 202, 202, 202, 202, 226, 226, 226, 226, 251, 251, 251, 251, 261, 261, 261, 261, 267, 267, 267, 267, 298, 298, 298, 298, 299, 299, 299, 299, 304, 304, 304, 304, 318, 318, 318, 318, 328, 328, 328, 328, 348, 348, 348, 348, 361, 361, 361, 361, 398, 398, 398, 398, 410, 410, 410, 410, 448, 448, 448, 448, 466, 466, 466, 466, 496, 496, 496, 496, 535, 535, 535, 535, 595, 595, 595, 595, 657, 657, 657, 657, 672, 672, 672, 672, 736, 736, 736, 736, 786, 786, 786, 786, 808, 808, 808, 808], "q = (1/2, 1/2, 1/2)": [73, 73, 81, 81, 85, 85, 90, 90, 91, 91, 96, 96, 110, 110, 114, 114, 117, 117, 118, 118, 125, 125, 126, 126, 130, 130, 131, 131, 133, 133, 141, 141, 145, 145, 148, 148, 158, 158, 160, 160, 168, 168, 168, 168, 180, 180, 182, 182, 207, 207, 211, 211, 219, 219, 226, 226, 231, 231, 247, 247, 257, 257, 258, 258, 262, 262, 263, 263, 268, 268, 270, 270, 281, 281, 287, 287, 300, 300, 308, 308, 340, 340, 340, 340, 346, 346, 348, 348, 376, 376, 381, 381, 396, 396, 396, 396, 403, 403, 404, 404, 410, 410, 422, 422, 440, 440, 444, 444, 450, 450, 460, 460, 468, 468, 475, 475, 514, 514, 517, 517, 586, 586, 593, 593, 646, 646, 659, 659, 691, 691, 703, 703, 722, 722, 728, 728, 780, 780, 781, 781, 818, 818, 818, 818], "q = (1/2, 0, 1/2)": [76, 76, 76, 76, 86, 86, 91, 91, 94, 94, 94, 94, 110, 110, 113, 113, 117, 117, 119, 119, 125, 125, 126, 126, 130, 130, 132, 132, 135, 135, 137, 137, 145, 145, 149, 149, 157, 157, 160, 160, 167, 167, 170, 170, 174, 174, 190, 190, 207, 207, 209, 209, 214, 214, 224, 224, 237, 237, 249, 249, 256, 256, 258, 258, 258, 258, 262, 262, 265, 265, 274, 274, 283, 283, 283, 283, 303, 303, 306, 306, 339, 339, 340, 340, 343, 343, 355, 355, 369, 369, 388, 388, 392, 392, 396, 396, 403, 403, 404, 404, 413, 413, 418, 418, 441, 441, 445, 445, 452, 452, 455, 455, 472, 472, 473, 473, 512, 512, 519, 519, 580, 580, 601, 601, 641, 641, 660, 660, 695, 695, 703, 703, 715, 715, 732, 732, 778, 778, 782, 782, 817, 817, 818, 818]}, "dispersion_cm-1": {"(ζ, 0, 0)": {"ζ = 0": [0, 0, 0, 17, 32, 38, 49, 53, 59, 60, 71, 86, 88, 89, 99, 100, 100, "…", 799, 809, 822, 822, 830], "ζ = 1/4*": [38, 43, 50, 52, 55, 63, 67, 69, 75, 81, 81, 88, 90, 90, 94, "…", 800, 802, 809, 815, 817], "ζ = 1/2": [65, 65, 70, 70, 76, 76, 81, 81, 85, 85, 89, 89, 92, 92, 98, 98, 102, 102, 105, 105, 107, 107, 115, 115, 125, 125, 129, 129, 135, 135, "…", 746, 746, 782, 782, 790, 790, 807, 807, 808, 808]}, "(0, ζ, 0)": {"ζ = 0": [0, 0, 0, 17, 32, 38, 50, 53, 58, 60, 71, 86, 88, 89, 99, 99, 100, 105, "…", 797, 799, 822, 822, 829, 829], "ζ = 1/4*": [7, 12, 16, 21, 33, 33, 43, 53, 61, 63, 70, 80, 88, 89, 98, "…", 779, 797, 798, 822, 822, 829, 829], "ζ = 1/2": [13, 13, 24, 24, 36, 36, 40, 40, 67, 67, 70, 70, 88, 88, 99, 99, 104, 104, 106, 106, 107, 107, 125, 125, 125, 125, 131, 131, 138, 138, "…", 766, 766, 777, 777, 798, 798, 822, 822, 829, 829]}, "(0, 0, ζ)": {"ζ = 0": [0, 0, 0, 17, 32, 38, 49, 53, 58, 60, 73, 86, 88, 89, 99, 99, 100, 105, "…", 809, 822, 822, 829, 839], "ζ = 1/4*": [45, 46, 52, 57, 59, 61, 65, 70, 79, 86, 90, 91, 91, 92, 98, "…", 798, 806, 807, 844, 849], "ζ = 1/2": [58, 58, 79, 79, 83, 83, 86, 86, 87, 87, 92, 92, 94, 94, 100, 100, 113, 113, 114, 114, 118, 118, 120, 120, 127, 127, 129, 129, 133, 133, "…", 738, 738, 778, 778, 785, 785, 797, 797, 851, 851]}}, "density_of_states": {"bin_width_cm-1": 50, "percent_of_modes": [1, 9, 14, 9, 8, 11, 8, 8, 7, 5, 3, 2, 2, 4, 3, 3, 3, 0]}, "mean_frequency_cm-1": 333, "mean_frequency_by_element_cm-1": {"Sc": 289, "Te": 185, "O": 421, "F": 261}, "debye_temperature_of_the_mean_frequency_K": 639, "widest_gap_cm-1": 25, "branch_groups": [{"branches": 120, "range_cm-1": [0, 547], "kinetic_energy_percent": {"O": 42, "Sc": 20, "F": 20, "Te": 19}}, {"branches": 24, "range_cm-1": [572, 851], "kinetic_energy_percent": {"O": 90}}], "zero_point_energy_meV_per_atom": 61.9, "vibrational_free_energy_meV_per_atom": {"50 K": 62, "100 K": 60, "200 K": 49, "298 K": 30, "600 K": -63, "1000 K": -244}, "vibrational_entropy_J_per_K_mol_atoms": {"50 K": 1.6, "100 K": 5.9, "200 K": 14.6, "298 K": 21.7, "600 K": 36.9, "1000 K": 49.1}, "isochoric_heat_capacity_J_per_K_mol_atoms": {"50 K": 3.6, "100 K": 9.0, "200 K": 16.1, "298 K": 19.6, "600 K": 23.3, "1000 K": 24.3}, "isochoric_specific_heat_at_298_K_J_per_g_K": 0.492, "mean_on_site_force_constant_N_per_m": {"Sc": 259, "Te": 469, "O": 213, "F": 104}, "rms_displacement_along_one_axis_at_298_K_Å": null, "rms_displacement_along_one_axis_at_0_K_Å": null, "rms_displacement_by_axis_at_298_K_Å": null}, "ground_state": {"method": "r²SCAN", "program": "dft", "energy_above_hull_meV_per_atom": 0, "magnetic_order": "none"}, "notes_on_the_results": {"notes": ["The mode of 13 cm⁻¹ at q = (0, 1/2, 0) is within the calculation's noise of zero, and so might be imaginary.", "The zone's boundary is listed only where a wave doubles the cell. The softest mode there has 41% of its kinetic energy on Te, 31% on F, 16% on O and 12% on Sc, and moves the atoms mostly along a. F moves furthest.", "A mode at Γ or on the zone's boundary is too soft, beside the calculation's noise, to be sure of its frequency or that it's real, so the displacements are unsettled and may be far off, and the sums at 50 to 200 K are less sure than the rest."]}, "run_times": {"this_property": ["r²SCAN single point, 168 runs: from 17 s (48 atoms, 32 k-points) to 88 s (96 atoms, 16 k-points) on 16 vCPUs, summing to 2.6 h.", "r²SCAN DFPT permittivity and Born charges with their ground state (48 atoms, 18 k-points, further k-points of its own for the field's response): 89 s on 16 vCPUs (AMD EPYC).", "phonopy, phonon spectrum and thermal properties from given force constants (48 atoms): 12 s on 4 vCPUs (AMD EPYC).", "phonopy, phonon density of states from given force constants (48 atoms): 4 s on 4 vCPUs (AMD EPYC).", "phonopy, phonon dispersion from given force constants (48 atoms): 3 s on 4 vCPUs (AMD EPYC).", "Together these used 42 vCPU-hours."]}}